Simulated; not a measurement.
{"step": "CH3C(O)CC(CH2)O* → CH3C(O)CC(CH)O* + H*", "face": "Ir(211)", "about": "Part of a network of reactions for the thermal atomic layer deposition of Ir on itself. The slab was cut from the crystal at rev-vdW-DF2's lattice (a = 3.859 Å), and is 8.5 Å thick, with its lowest 50% of atoms held. It has (111) terraces three atoms wide, between (100) steps. In rev-vdW-DF2's tests of this slab with Cl, CO and an adatom, a finer k-mesh than the energies' moved an energy of adsorption by up to 0.008 eV (0.4%), a wider cell (where the site was the same) by 0.009 eV (0.5%), and more held layers by 0.02 eV (1.2%), where the percentages are of those energies' mean size.", "method": "Plane-wave PAW DFT in our DFT code. rev-vdW-DF2 made the structures and vibrations, from starts that learned potentials proposed, and r²SCAN+rVV10, optB88-vdW and RPBE are single points on those structures. optB88-vdW is close kin to rev-vdW-DF2, so their agreement shows little, and RPBE has no dispersion, so it binds large fragments too weakly. A star marks what is adsorbed. Each fragment is alone in its cell on a clean face, where a film that grows is crowded and rough. Energies are electronic, with no zero-point energy unless they say so. The slab is Ir72, with its lowest 36 atoms held, in a cell of 1.09 nm² by 27.5 Å, with a dipole correction. Its k-mesh is 2×2 shifted for structures and 3×3 shifted for energies, which are extrapolated from a Gaussian smearing of 0.2 eV. Each energy had a search for lower electronic states. rev-vdW-DF2's also tested for a magnet, and the other methods have spin only where it found one. Wavenumbers are with the slab held still, so by the reduced mass the stretch of a bond to one of its atoms is too low, by up to about half where that atom is much the lighter. Reactants and products are each at their lowest found, and apart, from runs that aren't among those timed here. Atoms count as bonded within 1.22 times the sum of their covalent radii plus 0.1 Å, and hollows of different stacking aren't told apart.", "search": "The learned potential PET-MAD began 18 scans and 40 guesses with the bonds half made, and refined the lowest, which it also tried at 24 other places. Another learned potential climbed from 32 copies of the lowest tops. DFT tried 2 of the lowest paths, and a lower one may exist. Moves between sites and conformers are taken to be faster than the step. One calculator jumped between all these structures, which is the likely cause of any warning on its trajectory's energy.", "known_errors": ["Against 15 barriers of small molecules on Ru, Rh, Ir and NiAl, derived from measurements (three are those of functionals that match molecular beams, one of them RPBE), the mean absolute error was 0.41 eV (46% of the mean size) in rev-vdW-DF2, 0.50 (55%) in r²SCAN+rVV10, 0.35 (39%) in optB88-vdW and 0.16 (18%) in RPBE. On average rev-vdW-DF2 put the 7 from the gas 0.56 eV (77%) too low, the 5 splittings on the surface 0.29 eV (31%) too low and the 3 recombinations 0.28 eV (22%) too high. In rev-vdW-DF2, 29 differences between them of over 0.2 eV (0.87 on average) were 58% off, and 86% had the right sign. So rev-vdW-DF2 missed our pass mark (0.2 eV and 25%, with differences under 50% off and 85% right in sign). RPBE met it. Trends between faces are barely tested. No measured case had a halogen, a precursor or a large ligand, or was on Mo or a silicide.", "A random 162 steps were searched again on PET-MAD alone, about three times as hard and from another seed. In rev-vdW-DF2 its top was over 0.1 eV lower (about 14% of a typical barrier) in 24, and that much higher in 11. Only 10 of the lower ones were converged saddles that lead to the products, and those were at most 0.5 eV lower.", "As a test of the program alone, VASP made r²SCAN+rVV10 single points on the same structures for 1099 steps of smaller fragments without spin. Its barriers differed from our DFT code's by a mean 0.004 eV (0.6% of their mean size), and by at most 0.03."], "outcome": "The top is a saddle that was converged on DFT's forces, with a negative curvature along its mode. DFT relaxations from its two sides gave the structures before and after it. Those could stop at 0.05 eV/Å, so either may be a shelf and no true minimum.", "top_above_the_reactants_eV": {"rev-vdW-DF2": 0.63, "r²SCAN+rVV10": 0.54, "optB88-vdW": 0.77, "RPBE": 0.81, "range": "0.27 eV, 39% of their mean size (0.23 eV without RPBE)"}, "reaction_energy_eV": {"rev-vdW-DF2": -0.3, "r²SCAN+rVV10": -0.48, "optB88-vdW": -0.16, "RPBE": -0.13, "range": "0.35 eV, 131% of their mean size (0.32 eV without RPBE)", "signs": "agree"}, "rates": {"about": "By transition-state theory, at kT/h over the highest in free energy of the top and the two sides, with no tunnelling, diffusion or count of equivalent paths. Where two fragments meet, a constant is per site, and is to be multiplied by both coverages. The adsorbate's atoms vibrate harmonically on a rigid slab, with imaginary modes and those under 50 cm⁻¹ raised to that, which understates the entropy of what is loosely bound.", "°C": [200, 300, 400], "forward": {"rev-vdW-DF2_zero_point_change_to_the_top_eV": -0.14, "rev-vdW-DF2_prefactor_over_the_top_at_300_°C_per_s": "4.5e+12", "log10_rate_constant_per_s": {"rev-vdW-DF2": [7.4, 8.3, 9.0], "r²SCAN+rVV10": [8.4, 9.2, 9.7], "optB88-vdW": [5.9, 7.1, 8.0], "RPBE": [5.5, 6.8, 7.7], "range": [2.9, 2.4, 2.0], "range_without_RPBE": [2.5, 2.1, 1.7]}}, "backward": {"rev-vdW-DF2_zero_point_change_to_the_top_eV": -0.01, "rev-vdW-DF2_prefactor_over_the_top_at_300_°C_per_s": "1.0e+13", "log10_rate_constant_per_s": {"rev-vdW-DF2": [3.1, 4.9, 6.1], "r²SCAN+rVV10": [2.3, 4.2, 5.5], "optB88-vdW": [3.2, 4.9, 6.2], "RPBE": [3.1, 4.9, 6.1], "range": [0.9, 0.7, 0.7], "range_without_RPBE": [0.9, 0.7, 0.7]}}}, "in_rev-vdW-DF2": {"apart": {"CH3C(O)CC(CH2)O*": "C to 1 Ir; O to 1 Ir (×2); C to 2 Ir", "CH3C(O)CC(CH)O*": "C to 2 Ir (×2); O to 1 Ir (×2)", "H*": "H to 2 Ir"}, "along_the_path": {"before": {"eV_against_the_top_on_the_structures_mesh": -0.04, "parting_C1–H3_Å": 1.21, "bonded": "C to 2 Ir (×2); H to 1 Ir; O to 1 Ir (×2)"}, "top": {"eV_against_the_top_on_the_structures_mesh": 0.0, "parting_C1–H3_Å": 1.43, "bonded": "C to 2 Ir (×2); H to 1 Ir; O to 1 Ir (×2)"}, "after": {"eV_against_the_top_on_the_structures_mesh": -0.6, "parting_C1–H3_Å": 2.49, "bonded": "C to 2 Ir (×2); H to 1 Ir; O to 1 Ir (×2)"}}, "at_the_top": {"bonds_to_the_slab_Å": {"C1–Ir(s)": [2.14, 2.14], "H3–Ir(s)": [1.68], "O5–Ir(s)": [2.17], "C6–Ir(s)": [2.06, 2.21], "O12–Ir(s)": [2.06]}, "own_bonds_Å": {"C1–C4": 1.48, "C4–O5": 1.3, "C4–C6": 1.47, "C6–C7": 1.46, "C7–C8": 1.5, "C7–O12": 1.28}, "bader_charge_e": -0.81, "bader_charges_e": {"C1": -0.23, "C4": 0.73, "O5": -1.05, "C6": -0.25, "C7": 0.77, "C8": 0.02, "O12": -1.04}, "work_function_eV": {"clean": 5.53, "with_it": 4.92}, "d_band_centre_of_the_bonded_atoms_when_clean_eV": -2.07, "largest_move_of_a_slab_atom_Å": 0.11, "wavenumbers_cm-1": "700i 79 118 138 163 225 264 280 286 309 378 411 461 534 548 627 637 692 860 961 968 984 990 1153 1182 1272 1303 1335 1363 1408 1423 1844 2931 2997 3004 3056", "structure_Å": "C1 0.00 0.00 0.80; H2 -0.29 0.90 1.35; H3 -0.79 -0.93 1.55; C4 1.41 -0.37 1.05; O5 2.21 0.60 1.37; C6 1.88 -1.75 0.89; C7 2.94 -2.29 1.73; C8 3.59 -1.50 2.83; H9 4.26 -0.75 2.39; H10 2.84 -0.95 3.42; H11 4.17 -2.18 3.47; O12 3.34 -3.50 1.62; Ir(s) 0.07 0.43 -1.29; Ir(s) -1.43 -1.42 0.07; Ir(s) 2.60 1.31 -0.65; Ir(s) 2.24 -1.33 -1.25; Ir(s) 0.68 -3.16 -0.02; Ir(s) 2.88 -4.77 0.05"}}, "run_times": ["a search for a fragment's poses with the learned potential PET-MAD (84 atoms): 804 s on 16 vCPUs (AMD EPYC).", "a search for a step's saddles with the learned potential PET-MAD (84 atoms): 854 s on 16 vCPUs (AMD EPYC).", "rev-vdW-DF2 search for a saddle and its ends in our DFT code, with the learned potential PET-MAD choosing the steps (84 atoms): 580 s on 16 vCPUs (AMD EPYC).", "rev-vdW-DF2 relaxation of a slab in our DFT code (72 atoms): 37 s on 16 vCPUs (AMD EPYC).", "rev-vdW-DF2 single point on a slab in our DFT code, with a search for lower electronic states, 3 runs (72 to 84 atoms): 43 to 546 s each on 16 vCPUs (AMD EPYC).", "r²SCAN+rVV10 single point on a slab in our DFT code, with a search for lower electronic states, 2 runs (72 to 84 atoms): 302 to 667 s each on 16 vCPUs (AMD EPYC, Intel Xeon).", "optB88-vdW single point on a slab in our DFT code, with a search for lower electronic states, 2 runs (72 to 84 atoms): 76 to 145 s each on 16 vCPUs (AMD EPYC).", "RPBE single point on a slab in our DFT code, with a search for lower electronic states, 2 runs (72 to 84 atoms): 52 to 53 s each on 16 vCPUs (AMD EPYC).", "searches for saddles and their ends with a learned potential, and not DFT (84 atoms): 38 s on one shared H100.", "rev-vdW-DF2 force constants of an adsorbate by finite differences in our DFT code, 2 runs (84 atoms): 740 to 743 s each on 16 vCPUs (AMD EPYC)."]}